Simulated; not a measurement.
{"formula": "RbTlPbBr6", "space_group": "P312", "property": "relaxed structure and formation energy", "method": {"name": "r²SCAN+rVV10", "program": "dft"}, "notes": ["A learned potential took the relaxation's first steps, and DFT finished it. No distortion of lower symmetry was looked for, except any that an order of spins or orbitals brings, so the crystal may be unstable against one.", "The values with spin–orbit coupling rest on a further run, with no atom moved. All the others leave it out. In our tests on four compounds of Pb, formation energies lay 0.12 eV per atom below measured enthalpies on average without the coupling, and 0.03 below with it.", "The hull is built from a list of measured and predicted phases of these elements, in the same method. Most of those were relaxed by a learned potential and then loosely by DFT, which in a few left the potential's cell as it was.", "Without spin–orbit coupling, which lowers free atoms of Tl, Pb, Bi and Po, the cohesive energy is too high.", "The formation energy is relative to bcc Rb, hcp Tl, fcc Pb and solid Br₂.", "Our list of phases has no other structure of this formula, so none was compared.", "The gap of a halide in r²SCAN+rVV10 is typically 25 to 35% too narrow, by our tests."], "structure": {"cell": {"a": 7.546, "c": 7.013}, "sites": [["Rb", "1a", 0, 0, 0], ["Tl", "1d", "1/3", "2/3", 0.5], ["Pb", "1f", "2/3", "1/3", 0.5], ["Br", "6l", 0.0257, 0.3855, 0.2656]], "relaxed_in": "r²SCAN+rVV10", "before_relaxation": {"source": "a calculated one from the Alexandria database", "space_group": "P312", "cell": {"a": 7.668, "c": 7.431}, "sites": [["Rb", "1a", 0, 0, 0], ["Tl", "1d", "1/3", "2/3", 0.5], ["Pb", "1f", "2/3", "1/3", 0.5], ["Br", "6l", 0.0245, 0.384, 0.2772]]}}, "values": {"formation_energy_eV_per_atom": -1.029, "energy_above_hull_meV_per_atom": 49, "cohesive_energy_eV_per_atom": 2.72, "band_gap_eV": 1.55, "gap_is_direct": false, "least_direct_gap_eV": 1.88, "density_g_per_cm3": 4.69, "volume_Å3_per_atom": 38.43, "magnetic_order": "none", "formation_energy_with_spin_orbit_eV_per_atom": -0.988, "band_gap_with_spin_orbit_eV": 1.51, "least_direct_gap_with_spin_orbit_eV": 1.81, "dimensions_of_bonding": 3, "is_polar": false, "nearest_neighbours_Å": {"Tl–Br": 2.77, "Pb–Br": 3.02, "Rb–Br": 3.38}, "neighbours": {"Rb": "6 Br at 3.38 Å [RbBr₆ octahedron, angles 84 to 92°]", "Tl": "6 Br at 2.77 Å [TlBr₆ octahedron, angles 87 to 97°]", "Pb": "6 Br at 3.02 Å [PbBr₆ octahedron, angles 78 to 97°]", "Br": "1 Tl at 2.77 Å, 1 Pb at 3.02 Å and 1 Rb at 3.38 Å"}, "lowest_mixture_of_other_formulas": [{"formula": "RbPb2Br5", "space_group": "I4/mcm", "share_of_atoms": 0.444, "formation_energy_eV_per_atom": -1.324, "structure_is_from": "the Materials Project"}, {"formula": "TlBr3", "space_group": "C2/m", "share_of_atoms": 0.296, "formation_energy_eV_per_atom": -0.577, "structure_is_by_analogy": true}, {"formula": "Rb3Tl2Br9", "space_group": "P2_1/c", "share_of_atoms": 0.259, "formation_energy_eV_per_atom": -1.229, "structure_is_by_analogy": true}], "energy_above_that_mixture_meV_per_atom": 49}, "notes_on_the_results": {"notes": ["Through its 6 Br, Tl shares edges with 3 Pb. Through its 6 Br, Pb shares edges with 3 Tl. That count leaves out Rb.", "No moments survive from a start with parallel spins.", "The band gap is indirect, from a point near k = (0.67, −0.33, 0.26) to Γ. The least direct gap lies at a point near k = (0.2, 0, 0). Here k is in the reciprocal axes of the conventional cell."], "on_the_method": {"known_error": "On compounds with a large volume per atom in our tests, it missed measured formation enthalpies by 0.06 eV per atom and volumes by 1.7% on average. Its competing phases and elements may have used any of our builds. Put on one zero, their energies agreed within 0.13 meV per atom in nine of ten, but about one magnetic run in fifty ended in another state."}}, "run_times": {"relaxation_and_ground_state": ["The learned potential PET-MAD, first guess at the structure, which DFT may not use (9 atoms): 17 s on 4 vCPUs (Intel Xeon).", "r²SCAN+rVV10 single point, 2 runs (9 atoms, 3×3×3 k-mesh): 5 s and 8 s (spin-polarised) on 4 vCPUs (AMD EPYC).", "r²SCAN+rVV10 relaxation (9 atoms, 3×3×3 k-mesh, 7 steps): 13 s on 4 vCPUs (AMD EPYC).", "r²SCAN+rVV10 relaxation (9 atoms, 150 k-points, 2 steps): 14 s on 16 vCPUs (Intel Xeon).", "r²SCAN+rVV10 single point with band energies, 3 runs (9 atoms, 36 k-points): from 10 s (bands at 19 k-points) to 17 s (bands at 43 k-points) on 4 vCPUs (AMD EPYC), summing to 41 s.", "r²SCAN+rVV10+SOC single point with band energies (9 atoms, 3×3×3 k-mesh, bands at 12 k-points): 10 s on 16 vCPUs (AMD EPYC).", "Together these used 12 vCPU-minutes."]}}